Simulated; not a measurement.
{"formula": "MnSb2Se4", "space_group": "C2/m", "property": "orbital make-up of the electronic states", "method": {"name": "r²SCAN+rVV10, with Löwdin's projections of the states", "program": "our DFT code", "known_error": "In our tests on 61 crystals, our DFT code and VASP agreed within 0.05 eV on a centre and 1 point on a share nine times in ten, but another choice of orbitals often changes a share by 10 to 60% of itself, and typically moves a centre by 0.1 eV, or by 0.3 for an early metal's d and 0.7 for a metal's p."}, "notes": ["Our DFT code projects the states on free atoms' orbitals, made orthogonal by Löwdin's method, and our own script averages over energy, so counts and shares are approximate.", "A shell's centre is the mean energy of the middle 80% of its filled states, over all its element's atoms, and its marks are the means around their 10% and 90% points. Its count includes its share of the bonds, so a formally empty shell has one too.", "Energies are from the valence-band top, and states are counted down to −12 eV, or −17 for Sb 5s, Sb 5p and Se 4p. A shell may have gaps between its marks, so its centre is a mean and needn't be a level. Weight in a distant band can pull a mark far out, and the centre too.", "The shares of the highest filled and the lowest empty state are means over any states that are degenerate with them. Those within 0.3 eV can differ, since a flatter band nearby can outweigh that state.", "The rest of the states lies in shells that aren't named, such as most elements' outer s, or in no orbital, as between the atoms. Most metals' empty p shells aren't projected on, so their neighbours' counts and shares take in part of that weight.", "These states are calculated without spin–orbit coupling, which would split Sb 5p and Se 4p.", "The remaining notes are on the crystal's structure and ground state.", "A non-collinear magnetic order, of which none was calculated, may be lower.", "Without a U, the gap in r²SCAN+rVV10 of a compound with moments on an open d shell can be several times too narrow.", "r²SCAN+rVV10 can choose the wrong magnetic order, or give one to a crystal that really has none."], "structure": {"cell": {"a": 13.204, "b": 3.967, "c": 15.419, "beta": 115.08}, "sites": [["Mn", "2a", 0, 0, 0], ["Mn", "2c", 0, 0, 0.5], ["Sb", "4i", 0.2314, 0, 0.3757], ["Sb", "4i", 0.3565, 0, 0.132], ["Se", "4i", 0.0124, 0, 0.1731], ["Se", "4i", 0.1653, 0, 0.6775], ["Se", "4i", 0.3419, 0, 0.9571], ["Se", "4i", 0.3952, 0, 0.5505]], "relaxed_in": "r²SCAN+rVV10", "starting_structure": "a calculated one from the Materials Project"}, "values": {"filled_shells": {"Mn 3d": {"electrons_per_atom": 5.3, "centre_eV": -3.09, "lower_mark_eV": -4.3, "upper_mark_eV": -1.2}, "Sb 5s": {"electrons_per_atom": 1.9, "centre_eV": -8.72, "lower_mark_eV": -13.1, "upper_mark_eV": -1.8}, "Sb 5p": {"electrons_per_atom": 2.5, "centre_eV": null, "lower_mark_eV": null, "upper_mark_eV": -1.8}, "Se 4p": {"electrons_per_atom": 4.6, "centre_eV": -3.03, "lower_mark_eV": -5.8, "upper_mark_eV": -1.0}}, "shares_within_0.3_eV_of_the_valence_band_top_percent": {"Se 4p": 66, "Mn 3d": 18, "Sb 5s": 8, "Sb 5p": 5, "the rest": 3}, "shares_within_0.3_eV_of_the_conduction_band_bottom_percent": {"Sb 5p": 61, "Se 4p": 18, "Mn 3d": 4, "Sb 5s": 1, "the rest": 16}, "shares_of_the_highest_filled_state_percent": {"Se 4p": 68, "Mn 3d": 13, "Sb 5s": 11, "Sb 5p": 5, "the rest": 3}, "shares_of_the_lowest_empty_state_percent": {"Sb 5p": 65, "Se 4p": 13, "the rest": 20}}, "ground_state": {"method": "r²SCAN+rVV10", "program": "our DFT code", "energy_above_hull_meV_per_atom": 0, "magnetic_order": "antiferromagnetic"}, "notes_on_the_results": {"notes": ["Part of Sb 5p lies far down, among the s bands, which pull its lower mark down to −11.3 eV, and can pull its centre too, which comes out at −4.40 eV, so neither is given as a value."]}, "run_times": {"this_property": ["Our DFT code, r²SCAN+rVV10 single point with density of states (28 atoms, 63 k-points, 280-point k-mesh for the density of states, spin-polarised): 4.0 min on 16 vCPUs (AMD EPYC)."]}}